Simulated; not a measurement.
{"formula": "RbLi6IrO6", "space_group": "R-3m", "property": "effective masses", "method": {"name": "r²SCAN without spin–orbit coupling or phonons, as the bare bands' conductivity masses, averaged over each edge's carriers at 300 K", "program": "The DFT code and BoltzTraP2 26.3.1"}, "notes": ["A carrier's mass is the harmonic mean over directions.", "The distance to the next band is the least at one k-point, among the states within 0.1 eV of the edge.", "The masses are averaged over magnetic domains.", "Spin–orbit coupling on its heavy atoms can change the masses markedly.", "The moments are held in their order, which a real crystal may have lost at 300 K. Another order, even of nearly the same energy, can halve or double a heavy mass.", "The remaining notes are on the crystal's structure and ground state.", "The magnetic orders were compared without spin–orbit coupling, which is strong on Ir, and can change which is lowest.", "r²SCAN can choose the wrong magnetic order, or give one to a crystal that really has none."], "caution": "Some of these results are doubtful; see the notes after them.", "structure": {"cell": {"a": 8.209, "c": 7.169}, "sites": [["Rb", "3a", 0, 0, 0], ["Li", "18g", 0.3388, 0, 0.5], ["Ir", "3b", 0, 0, 0.5], ["O", "18h", 0.1176, 0.8824, 0.6545]], "relaxed_in": "r²SCAN", "starting_structure": "a calculated one, made by putting other elements into a structure from the Materials Project or the Crystallography Open Database and relaxing it with the learned potential PET-OMat"}, "values": {"electron_mass_mₑ": 14, "electron_masses_by_direction_mₑ": {"in the ab plane": 15, "along c": 12}, "electron_density_of_states_mass_mₑ": 13, "effective_density_of_conduction_states_at_300_K_per_cm3": 1.2e+21, "distance_to_the_next_conduction_band_of_its_spin_eV": 0.0, "hole_mass_mₑ": 11, "hole_masses_by_direction_mₑ": {"in the ab plane": 14, "along c": 7.9}, "hole_density_of_states_mass_mₑ": 11, "effective_density_of_valence_states_at_300_K_per_cm3": 8.8e+20, "distance_to_the_next_valence_band_of_its_spin_eV": 0.34}, "ground_state": {"method": "r²SCAN", "program": "dft", "energy_above_hull_meV_per_atom": 4, "magnetic_order": "antiferromagnetic"}, "notes_on_the_results": {"notes": ["The gap of these bands, 0.38 eV, is well under HSE06's, 1.69, but HSE06 can overstate the gaps of such compounds, so either may be the nearer.", "The real crystal may be a metal, without these band edges.", "The magnetic cell is twice as large as the crystal's primitive cell. That folds the bands, so the next band can be the same one, brought from another wavevector.", "The remaining notes are on the crystal's structure and ground state.", "The pattern of the opposed spins is in doubt, since the order that was lowest in rougher runs seems to lack a change of structure by which the ground state gained.", "A distortion to a lower symmetry strains the crystal by up to 1.2% and shifts atoms by up to 0.03 Å, which is averaged out in the structure that is given.", "Without a U, the gap in r²SCAN of a compound with moments on an open d shell can be several times too narrow.", "By the formula's charges, its Ir has four 5d electrons, and in an octahedron spin–orbit coupling usually leaves such an ion with no moment (J = 0). So the real crystal may well have no moments on Ir, and no order of them. In our tests K₂OsBr₆ and Ba₂YIrO₆ kept their moments even with the coupling, though both are really non-magnetic (Warzanowski et al., doi:10.1103/PhysRevB.108.125120, 2023; and Hammerath et al., arXiv:1707.06027, 2017)."], "on_the_method": {"known_error": "We have no test on magnets or on bands as narrow as its electrons' and holes', whose masses depend strongly on the functional, and whose real carriers often hop as small polarons."}}, "run_times": {"this_property": ["r²SCAN single point with band energies, 4 runs (28 atoms, 144 k-points, spin-polarised): from 28 s to 92 s (both of those: bands at 320 k-points) on 16 vCPUs, summing to 3.5 min.", "BoltzTraP2, band interpolation and Boltzmann transport (28 atoms, 8 bands, 313 irreducible k-points): 6 s on 4 vCPUs (Intel Xeon).", "Together these used 56 vCPU-minutes."]}}